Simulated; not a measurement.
{"formula": "Y2CuInSe4", "space_group": "Cmcm", "property": "relaxed structure and formation energy", "method": {"name": "r²SCAN+rVV10", "program": "dft"}, "notes": ["A learned potential took the relaxation's first steps, and DFT finished it. No distortion of lower symmetry was looked for, except any that an order of spins or orbitals brings, so the crystal may be unstable against one.", "The hull is built from a list of measured and predicted phases of these elements, in the same method. Most of those were relaxed by a learned potential and then loosely by DFT, which in a few left the potential's cell as it was.", "In our tests the cohesive energies of 22 transition metals missed by 0.4 eV per atom on average, and a compound carries its elements' errors in proportion.", "A label such as Se1 counts that element's sites, in the structure's order.", "Our list of phases has no other structure of this formula, so none was compared.", "r²SCAN+rVV10 puts Cu's and Ag's filled d levels too high, so such a compound's gap is typically 0.6 to 1.1 eV too narrow, and can close."], "caution": "Some of these results are doubtful; see the notes after them.", "values": {"formation_energy_eV_per_atom": -1.477, "energy_above_hull_meV_per_atom": 56, "cohesive_energy_eV_per_atom": 4.76, "band_gap_eV": 0.66, "gap_is_direct": false, "least_direct_gap_eV": 1.09, "density_g_per_cm3": 5.58, "volume_Å3_per_atom": 25.01, "magnetic_order": "none", "dimensions_of_bonding": 3, "is_polar": false, "nearest_neighbours_Å": {"Cu–Se": 2.44, "Y–Se": 2.82, "In–Se": 3.14}, "neighbours": {"Y": "6 Se at 2.82 to 2.91 Å [YSe₆ octahedron, angles 85 to 94°]", "Cu": "4 Se (2 at 2.44 and 2 at 2.45 Å) [CuSe₄ tetrahedron, angles 105 to 112°]", "In": "6 Se (2 at 3.14 and 4 at 3.28 Å) [InSe₆ trigonal prism; 2 more Se at 3.86 Å]", "Se1": "4 Y at 2.91 Å", "Se2": "2 Cu at 2.45 Å (112° apart), 2 Y at 2.82 Å and 2 In at 3.14 Å", "Se3": "1 Cu at 2.44 Å, 3 Y (2 at 2.83 and 1 at 2.87 Å) and 2 In at 3.28 Å"}, "shortest_distances_of_other_pairs_Å": {"Y–Cu": 3.35, "Cu–In": 3.76}, "lowest_mixture_of_other_formulas": [{"formula": "Y2Se3", "space_group": "Fddd", "share_of_atoms": 0.625, "formation_energy_eV_per_atom": -2.192, "structure_is_from": "the Materials Project"}, {"formula": "InSe", "space_group": "R3m", "share_of_atoms": 0.25, "formation_energy_eV_per_atom": -0.654, "structure_is_from": "the Materials Project"}, {"formula": "Cu", "share_of_atoms": 0.125}], "energy_above_that_mixture_meV_per_atom": 56}, "structure": {"cell": {"a": 4.062, "b": 13.882, "c": 14.189}, "sites": [["Y", "8f", 0, 0.3654, 0.0642], ["Cu", "4c", 0, 0.8392, 0.25], ["In", "4c", 0, 0.1102, 0.25], ["Se", "4a", 0, 0, 0], ["Se", "4c", 0, 0.4378, 0.25], ["Se", "8f", 0, 0.2676, 0.6138]], "relaxed_in": "r²SCAN+rVV10", "before_relaxation": {"source": "a calculated one from the Alexandria database", "space_group": "Cmcm", "cell": {"a": 4.098, "b": 14.063, "c": 14.361}, "sites": [["Y", "8f", 0, 0.3659, 0.0648], ["Cu", "4c", 0, 0.8398, 0.25], ["In", "4c", 0, 0.1122, 0.25], ["Se", "4a", 0, 0, 0], ["Se", "4c", 0, 0.4382, 0.25], ["Se", "8f", 0, 0.2664, 0.6128]]}}, "notes_on_the_results": {"notes": ["With a gap as narrow as this crystal's, r²SCAN+rVV10 can put the wrong valley lowest, as it does in Ge.", "Through its 6 Se, Y shares edges with 5 Y, 2 Cu and 1 In, and corners with 3 Y (Y–Se–Y 138 to 180°), 1 Cu and 6 In. Through its 4 Se, Cu shares edges with 4 Y and 3 In, and corners with 2 Y, 2 Cu (Cu–Se–Cu 112°) and 2 In. Through its 6 Se, In shares faces with 2 In, edges with 2 Y and 3 Cu, and corners with 12 Y and 2 Cu.", "The formation energy is relative to hcp Y (ferromagnetic in r²SCAN+rVV10, unlike the real metal; the moments lower that metal by about 40 meV per Y atom), fcc Cu, fcc In and trigonal Se.", "No moments survive from a start with parallel spins.", "The band gap is indirect, from Γ to the zone-boundary point k = (0, 1, 0). The least direct gap lies at Γ. Here k is in the reciprocal axes of the conventional cell."], "on_the_method": {"known_error": "On compounds with a large volume per atom in our tests, it missed measured formation enthalpies by 0.06 eV per atom and volumes by 1.7% on average. Its competing phases and elements may have used any of our builds. Put on one zero, their energies agreed within 0.13 meV per atom in nine of ten, but about one magnetic run in fifty ended in another state."}}, "run_times": {"relaxation_and_ground_state": ["The learned potential PET-MAD, first guess at the structure, which DFT may not use (16 atoms): 8 s on 4 vCPUs (AMD EPYC).", "r²SCAN+rVV10 single point, 2 runs (16 atoms): 28 s (24 k-points, spin-polarised) and 29 s (96 k-points) on 4 vCPUs (AMD EPYC).", "r²SCAN+rVV10 relaxation, 2 runs (16 atoms): 12 s (96 k-points, 2 steps) and 18 s (48 k-points, 7 steps) on 16 vCPUs (AMD EPYC).", "r²SCAN+rVV10 single point with band energies, 2 runs (16 atoms, 80 k-points): 10 s (bands at 15 k-points) and 19 s (bands at 84 k-points) on 16 vCPUs (AMD EPYC).", "Together these used 20 vCPU-minutes."]}}